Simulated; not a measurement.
{"formula": "CaMoON2", "space_group": "P1", "property": "relaxed structure and formation energy", "method": {"name": "r²SCAN", "program": "dft", "known_error": "On compounds other than oxides and halides in our tests, it missed measured formation enthalpies by 0.06 eV per atom and volumes by 1.6% on average. Its competing phases and elements may have used any of our builds. Put on one zero, their energies agreed within 0.13 meV per atom in nine of ten, but about one magnetic run in fifty ended in another state."}, "notes": ["The hull is built from a list of measured and predicted phases of these elements, in the same method. Most of those were relaxed by a learned potential and then loosely by DFT, which in a few left the potential's cell as it was.", "In our tests the cohesive energies of 22 transition metals missed by 0.4 eV per atom on average, and a compound carries its elements' errors in proportion.", "A label such as Ca1 counts that element's sites, in the structure's order.", "The formation energy is relative to fcc Ca, bcc Mo, O₂ molecules and N₂ molecules.", "Our list of phases has no other structure of this formula, so none was compared.", "The gap in r²SCAN is typically 20 to 30% too narrow, by our tests."], "values": {"formation_energy_eV_per_atom": -1.464, "energy_above_hull_meV_per_atom": 88, "cohesive_energy_eV_per_atom": 5.49, "band_gap_eV": 1.14, "gap_is_direct": true, "least_direct_gap_eV": 1.14, "density_g_per_cm3": 4.86, "volume_Å3_per_atom": 12.29, "magnetic_order": "none", "dimensions_of_bonding": 3, "is_polar": true, "nearest_neighbours_Å": {"Mo–N": 1.73, "Mo–O": 1.89, "Ca–O": 2.3}, "neighbours": {"Ca1": "5 O (1 at 2.32 and 4 at 2.69 to 3.19 Å) and 7 N (4 at 2.46 to 2.62 and 3 at 2.95 to 3.16 Å) [distorted CaO₅N₇ cuboctahedron]", "Ca2": "3 O (1 at 2.31, 1 at 2.34 and 1 at 2.37 Å) and 7 N at 2.64 to 3.14 Å", "Ca3": "2 O at 2.30 and 2.31 Å and 8 N at 2.47 to 3.07 Å [1 more N at 3.42 Å]", "Ca4": "1 O at 2.36 Å and 8 N at 2.38 to 3.06 Å [1 more N at 3.18 Å]", "Mo1": "5 N (2 at 1.75 to 1.81, 2 at 2.05 and 1 at 2.45 Å, the nearest two 103° apart) and 1 O at 2.23 Å [MoN₅O octahedron, uneven bonds, angles 75 to 103°]", "Mo2": "4 N at 1.73 to 2.21 Å and 2 O at 1.97 and 2.42 Å [MoN₄O₂ octahedron, uneven bonds, angles 79 to 103°]", "Mo3": "3 N (1 at 1.78, 1 at 1.81 and 1 at 2.17 Å) and 3 O (1 at 1.89, 1 at 2.20 and 1 at 2.25 Å) [MoN₃O₃ octahedron, uneven bonds, angles 79 to 102°]", "Mo4": "4 N (3 at 1.79 to 2.05 and 1 at 2.43 Å) and 2 O at 1.97 and 2.06 Å [MoN₄O₂ octahedron, uneven bonds, angles 76 to 103°]", "O1": "2 Mo at 2.06 and 2.20 Å and 3 Ca (1 at 2.30, 1 at 2.37 and 1 at 3.15 Å)", "O2 and O4": "2 Mo (1 at 1.97 and 1 at 2.23 to 2.25 Å) and 2 Ca at 2.31 to 2.36 Å", "O3": "2 Mo at 1.89 and 2.42 Å and 3 Ca (1 at 2.31, 1 at 2.69 and 1 at 2.99 Å)", "N1": "2 Mo at 1.75 and 2.43 Å and 4 Ca (2 at 2.38 to 2.61 and 2 at 3.07 to 3.14 Å)", "N2, N4, N6 and N8": "2 Mo (1 at 1.78 to 1.81 and 1 at 2.05 to 2.21 Å) (164 to 172° apart) and 4 Ca at 2.52 to 3.06 Å", "N3": "2 Mo at 1.73 and 2.45 Å and 3 Ca (1 at 2.47, 1 at 2.81 and 1 at 2.83 Å)", "N5": "2 Mo at 1.83 and 2.05 Å (163° apart) and 4 Ca at 2.63 to 3.06 Å", "N7": "2 Mo at 1.86 and 2.05 Å (145° apart) and 2 Ca at 2.45 and 2.46 Å"}, "shortest_distances_of_other_pairs_Å": {"Ca–Mo": 3.23, "Ca–Ca": 3.72, "Mo–Mo": 3.73}, "lowest_mixture_of_other_formulas": [{"formula": "Mo5N6", "space_group": "P6_3/mcm", "share_of_atoms": 0.44, "formation_energy_eV_per_atom": -0.595, "structure_is_by_analogy": true}, {"formula": "CaO", "space_group": "Fm-3m", "share_of_atoms": 0.4, "formation_energy_eV_per_atom": -3.219, "structure_is_from": "the Materials Project"}, {"formula": "N2", "space_group": "Pa-3", "share_of_atoms": 0.16, "formation_energy_eV_per_atom": -0.016, "structure_is_from": "the Materials Project"}], "energy_above_that_mixture_meV_per_atom": 88}, "structure": {"cell": {"a": 5.52, "b": 5.571, "c": 9.635, "alpha": 75.06, "beta": 73.56, "gamma": 60.94}, "sites": [["Ca", "1a", 0, 0, 0], ["Ca", "1a", 0.2271, 0.3067, 0.2477], ["Ca", "1a", 0.4859, 0.5404, 0.4799], ["Ca", "1a", 0.7353, 0.7788, 0.7497], ["Mo", "1a", 0.1126, 0.1623, 0.6151], ["Mo", "1a", 0.4022, 0.3818, 0.857], ["Mo", "1a", 0.6352, 0.6327, 0.1074], ["Mo", "1a", 0.8485, 0.9261, 0.3713], ["O", "1a", 0.2643, 0.6912, 0.2834], ["O", "1a", 0.2798, 0.1451, 0.8042], ["O", "1a", 0.483, 0.0238, 0.0675], ["O", "1a", 0.7793, 0.6773, 0.2918], ["N", "1a", 0.0041, 0.5163, 0.5531], ["N", "1a", 0.0167, 0.0548, 0.4848], ["N", "1a", 0.2991, 0.6751, 0.7273], ["N", "1a", 0.4754, 0.5593, 0.9933], ["N", "1a", 0.5246, 0.0331, 0.5101], ["N", "1a", 0.7684, 0.2188, 0.2304], ["N", "1a", 0.7817, 0.1756, 0.7825], ["N", "1a", 0.9821, 0.5384, 1.0008]], "relaxed_in": "r²SCAN", "before_relaxation": {"source": "a calculated one from the Open Quantum Materials Database", "space_group": "P1", "cell": {"a": 5.533, "b": 5.571, "c": 9.641, "alpha": 74.73, "beta": 73.63, "gamma": 60.82}, "sites": [["Ca", "1a", 0, 0, 0], ["Ca", "1a", 0.2312, 0.3035, 0.249], ["Ca", "1a", 0.4891, 0.5372, 0.4805], ["Ca", "1a", 0.736, 0.7789, 0.7503], ["Mo", "1a", 0.1126, 0.1629, 0.6159], ["Mo", "1a", 0.401, 0.3847, 0.8574], ["Mo", "1a", 0.6388, 0.6308, 0.1075], ["Mo", "1a", 0.852, 0.9231, 0.3722], ["O", "1a", 0.2697, 0.686, 0.2826], ["O", "1a", 0.2809, 0.1424, 0.8043], ["O", "1a", 0.4843, 0.0288, 0.0679], ["O", "1a", 0.782, 0.6715, 0.2918], ["N", "1a", 0.0014, 0.524, 0.5519], ["N", "1a", 0.0152, 0.0597, 0.4822], ["N", "1a", 0.2995, 0.6804, 0.7231], ["N", "1a", 0.4779, 0.5627, 0.9894], ["N", "1a", 0.5217, 0.0386, 0.5086], ["N", "1a", 0.7723, 0.2184, 0.2265], ["N", "1a", 0.7846, 0.1722, 0.7818], ["N", "1a", 0.9867, 0.5404, 0.9967]]}}, "notes_on_the_results": {"notes": ["DFT reaches this structure both by itself and after a learned potential has taken the relaxation's first steps. No distortion of lower symmetry was looked for, except any that an order of spins or orbitals brings, so the crystal may be unstable against one.", "Through its 1 to 5 O and 7 to 8 N, each Ca shares faces with 4 to 5 Ca and 3 to 8 Mo, edges with 1 to 2 Ca and 0 to 4 Mo, and corners with 7 to 10 Ca and 0 to 1 Mo. Through its 1 to 3 O and 3 to 5 N, each Mo shares faces with 4 to 6 Ca, edges with 1 to 3 Ca, and corners with 0 to 1 Ca and 6 Mo (Mo–N/O–Mo 135 to 172°).", "No moments survive from a start with parallel spins.", "The band gap is direct, at Γ."]}, "run_times": {"relaxation_and_ground_state": ["The learned potential PET-MAD, first guess at the structure, which DFT may not use (20 atoms): 17 s on 4 vCPUs (Intel Xeon).", "r²SCAN single point, 3 runs (20 atoms): from 10 s (32 k-points, spin-polarised) to 15 s (168 k-points) on 16 vCPUs (AMD EPYC), summing to 36 s.", "r²SCAN relaxation, 2 runs (20 atoms, 32 k-points): 10 s (7 steps) and 17 s (9 steps) on 16 vCPUs (AMD EPYC).", "r²SCAN single point with band energies (20 atoms, 32 k-points, bands at 132 k-points): 23 s on 16 vCPUs (AMD EPYC).", "r²SCAN single point with band energies (20 atoms, 32 k-points, bands at 7 k-points): 17 s on 4 vCPUs (AMD EPYC).", "Together these used 25 vCPU-minutes."]}}